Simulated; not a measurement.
{"formula": "CaSn3Te4", "space_group": "Cmmm", "property": "spin–orbit splittings at the band edges", "method": {"name": "r²SCAN with spin–orbit coupling", "program": "dft", "known_error": "In our tests on 11 semiconductors with no atom heavier than tellurium, r²SCAN's split-off energies were typically 5% under the measured ones (in Carrier and Wei, arXiv:cond-mat/0403409), while its gaps are usually too narrow, and its spin splittings have had only one test against measurement (Sakano et al., arXiv:1205.3005)."}, "notes": ["The bands, and so the gap, were made self-consistent with spin–orbit coupling, with no atom moved.", "The remaining notes are on the crystal's structure and ground state.", "With spin–orbit coupling a gap in r²SCAN+rVV10 is usually too narrow, so it needn't be nearer the real one than the gap without."], "caution": "The crystal's structure or ground state is in some doubt; see the notes after the results.", "values": {"r²SCAN_gap_without_the_coupling_eV": 0.27, "r²SCAN_gap_with_the_coupling_eV": 0.0}, "structure": {"cell": {"a": 9.003, "b": 12.719, "c": 4.484}, "sites": [["Ca", "2a", 0, 0, 0], ["Sn", "2b", 0.5, 0, 0], ["Sn", "4f", 0.25, 0.25, 0.5], ["Te", "4h", 0.2488, 0, 0.5], ["Te", "4i", 0, 0.2494, 0]], "relaxed_in": "r²SCAN+rVV10", "starting_structure": "a calculated one from the Alexandria database"}, "ground_state": {"method": "r²SCAN+rVV10", "program": "dft", "energy_above_hull_meV_per_atom": 30, "magnetic_order": "none"}, "notes_on_the_results": {"notes": ["With the coupling any gap is under 0.05 eV in this functional, so there are no band edges to tell of.", "HSE06 with the coupling keeps a gap, of 0.14 eV.", "The remaining notes are on the crystal's structure and ground state.", "In r²SCAN+rVV10, a gap as narrow as this crystal's is often half the real one, or less."]}, "run_times": {"this_property": ["r²SCAN single point, 2 runs (8 atoms): 9 s (45 k-points) and 13 s (144 k-points) on 4 vCPUs (AMD EPYC).", "r²SCAN single point with band energies (8 atoms, 96 k-points, bands at 102 k-points): 11 s on 16 vCPUs (AMD EPYC).", "r²SCAN single point with band energies, 2 runs (8 atoms, 96 k-points): 11 s (bands at 4 k-points) and 14 s (bands at 16 k-points) on 4 vCPUs (AMD EPYC).", "r²SCAN+SOC single point with band energies (8 atoms, 54 k-points, with a search for the band edges over many further k-points): 11 s on 16 vCPUs (AMD EPYC).", "Together these used 9.0 vCPU-minutes."]}}